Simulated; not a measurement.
{"formula": "Zn4Se3S", "space_group": "R3m", "property": "core-level binding energy in X-ray photoemission", "of": {"line": "Zn 2p3/2"}, "method": {"name": "HSE06 without the valence electrons' spin–orbit coupling, with a core electron taken out of one atom in a supercell of 72 atoms, and the valence electrons relaxed (ΔSCF)", "program": "dft", "known_error": "In our tests without moments, this calculation in HSE06 put 15 measured lines of elements past Ti too low by 0.4 to 2.8 eV, so only differences between one element's crystals should be set against measurements."}, "notes": ["The hole leaves the supercell charged. The DFT code adds 0.28 eV for its periodic images, with the electrons' permittivity of 6.1 to 6.2 that it gives in r²SCAN.", "Counted from the valence band's top, an energy tells as much of that top as of the atom's charge, and a spectrum that is counted from the Fermi level would lie higher.", "The sites of Zn are numbered as the structure lists them, and a value without a site is the mean over its atoms.", "The energies are the calculation's own, with no measured line to set their scale. In the supercell, the DFT code's search for a lower state of the electrons was off. Satellites, vibrations and surfaces are left out.", "The remaining notes are on the crystal's structure and ground state.", "The gap in r²SCAN is typically 20 to 30% too narrow, by our tests."], "values": {"binding_energy_from_the_valence_band_top_eV": 1018.27, "binding_energy_from_the_valence_band_top_by_site_eV": {"Zn1": 1018.22, "Zn2": 1018.22, "Zn3": 1018.22, "Zn4": 1018.44}, "counted_from": "the valence band's top"}, "structure": {"cell": {"a": 3.957, "c": 38.791}, "sites": [["Zn", "3a", 0, 0, 0], ["Zn", "3a", 0, 0, 0.2482], ["Zn", "3a", 0, 0, 0.4966], ["Zn", "3a", 0, 0, 0.7448], ["Se", "3a", 0, 0, 0.3114], ["Se", "3a", 0, 0, 0.5598], ["Se", "3a", 0, 0, 0.8081], ["S", "3a", 0, 0, 0.0602]], "relaxed_in": "r²SCAN", "starting_structure": "a calculated one from the Alexandria database"}, "ground_state": {"method": "r²SCAN", "program": "dft", "energy_above_hull_meV_per_atom": 9, "magnetic_order": "none"}, "notes_on_the_results": {"notes": ["The same calculation in plain r²SCAN gives a mean of 1023.92 eV. Part of that difference is the core's own, and alike in all of the element's crystals."]}, "run_times": {"this_property": ["HSE06 single point (8 atoms, 54 k-points): 28 s on 16 vCPUs (AMD EPYC).", "r²SCAN DFPT permittivity and Born charges with their ground state (8 atoms, 121 k-points, further k-points of its own for the field's response): 27 s on 16 vCPUs (AMD EPYC).", "pydefect, image-charge correction: 2 s on 4 vCPUs (AMD EPYC).", "HSE06 ΔSCF core-level binding energy from a ground state and a spin-polarised core-hole run, 4 runs (72 atoms, 6 k-points): 48 to 63 min each on 32 vCPUs (Intel Xeon), summing to 3.7 h.", "r²SCAN single point (8 atoms, 54 k-points): 10 s on 4 vCPUs (AMD EPYC).", "r²SCAN ΔSCF core-level binding energy from a ground state and a spin-polarised core-hole run, 4 runs (72 atoms, 6 k-points): 3.7 to 4.3 min each on 16 vCPUs (AMD EPYC), summing to 16 min.", "Together these used 123 vCPU-hours."]}}